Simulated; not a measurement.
{"formula": "K2CeNp2S6", "space_group": "C2/m", "property": "magnetic ordering temperature, exchange couplings and magnons", "method": {"name": "r²SCAN+rVV10 fit to collinear orders' energies, with a classical Monte Carlo", "program": "The DFT code and UppASD 6.0.2", "known_error": "Our tests had too few crystals with such spins to give its error."}, "notes": ["These values belong to the calculated collinear order, which may well not be the real one, and another order would have others.", "Because of the f moments of Ce and Np, none of the figures below is given as a value.", "The Curie–Weiss temperature is much rougher than an ordering temperature, and can have the wrong sign where couplings compete.", "The remaining notes are on the crystal's structure and ground state.", "r²SCAN leaves the 4f electron of trivalent Ce at the Fermi level, which can make an insulator a metal. A partly filled 4f shell has several states in r²SCAN, and a calculation can end in one that is up to 0.1 eV per atom above the lowest.", "A partly filled 5f shell has several states in r²SCAN, and a calculation can end in one that is up to 0.1 eV per atom above the lowest, with another gap and another ranking of the magnetic orders.", "The ground state's moments on neptunium are the spins alone, without the orbital moments that spin–orbit coupling brings. The real moments on neptunium, and their order, may be quite different, or they may vanish.", "r²SCAN puts the filled 5f levels of neptunium too high and the empty ones too low, so the real gap may be much wider than r²SCAN's.", "With spin–orbit coupling a gap in r²SCAN+rVV10 is usually too narrow, so it needn't be nearer the real one than the gap without.", "r²SCAN+rVV10 can choose the wrong magnetic order, or give one to a crystal that really has none."], "caution": "Some of these results are doubtful; see the notes after them.", "structure": {"cell": {"a": 7.088, "b": 12.276, "c": 7.706, "beta": 107.75}, "sites": [["K", "4g", 0, 0.1671, 0], ["Ce", "2c", 0, 0, 0.5], ["Np", "4h", 0, 0.3345, 0.5], ["S", "4i", 0.2639, 0, 0.299], ["S", "8j", 0.2316, 0.1683, 0.6997]], "relaxed_in": "r²SCAN+rVV10", "starting_structure": "a calculated one from the Alexandria database"}, "values": {"curie_temperature_K": null}, "ground_state": {"method": "r²SCAN+rVV10", "program": "dft", "energy_above_hull_meV_per_atom": 38, "magnetic_order": "ferromagnetic", "kind_of_order_is_decided_in_this_method": false}, "notes_on_the_results": {"notes": ["The couplings are from the energies of collinear orders, with the relaxed crystal held. 16 runs were made, in cells of up to 22 atoms, of which 3 are left out, for moments that changed their sizes or directions. The k-meshes have 30 to 63 points.", "They are fitted to E = −Σ J e·e over pairs of unit vectors, so a positive J favours parallel spins. There are 8 couplings, out to 7.7 Å, which take in those of longer bonds. The fit has no separate term for 4 bonds within that reach, the shortest at 7.09 Å, so their couplings are either missing or taken in by others. They have as many terms as there are energies, so nothing tests the fit. The spins are Ce 0.7 and Np 3.7 μB, by the orders' net moments. Spin–orbit coupling is left out, and the functional describes the f moments of Ce and Np badly, so what follows may be far from the truth.", "The chief couplings in meV, each with the first atom's number of such neighbours: Np–Np +12.3 (1 at 4.06 Å), +23.6 (2 at 4.11 Å), −5.7 (2 at 7.09 Å); Ce–Np +18.6 (4 at 4.09 Å), +7.2 (2 at 4.11 Å); Ce–Ce −4.3 (4 at 7.09 Å), +1.7 (2 at 7.09 Å), −0.23 (2 at 7.71 Å).", "All of one atom's couplings add up to: Ce +74.5, Np +92.6 meV.", "Cooled in UppASD, the model ends in another collinear order, 0.15 meV per spin below this order. That gain is 0.3% of the cooled state's energy. In that state the Ce–Ce pairs at 7.71 Å that are parallel in this order have a mean cosine of −1.00.", "In a classical Monte Carlo (UppASD) the cooled state orders at 143 K, against 338 K in mean field. That state isn't the collinear order that was calculated. In one direction its order has next to no stiffness, since its layers or chains are hardly coupled or since couplings cancel, and a lone layer or chain of such spins never quite orders. So the Monte Carlo's figure is only an estimate: the temperature at which the order spreads across the finite sample that was simulated, or across one of its layers. Whether and where the real crystal orders would depend on its anisotropy and on quantum fluctuations, which are left out. The Curie–Weiss temperature is +243 K for these classical spins.", "With the same couplings, quantum spins that all had one S would have mean-field and Curie–Weiss temperatures (S + 1)/S times as large as these classical ones. But the model's moments differ in size, and if the real spins do too, no such factor holds.", "The remaining notes are on the crystal's structure and ground state.", "The magnetic order is undecided, since the lowest states are too close to rank with confidence."]}, "run_times": {"this_property": ["r²SCAN+rVV10 single point, 16 runs (spin-polarised): from 68 s (11 atoms, 63 k-points) to 53 min (22 atoms, 32 k-points) on 16 vCPUs, summing to 2.5 h.", "r²SCAN+rVV10 single point, with its SCF unconverged (22 atoms, 32 k-points, spin-polarised): 20 min on 16 vCPUs (AMD EPYC).", "UppASD, classical Heisenberg Monte Carlo temperature scan with the model's ground state (3 spins and 15 couplings per cell, supercells of some thousands of spins): 53 s on 16 vCPUs (AMD EPYC).", "Together these used 45 vCPU-hours."]}}